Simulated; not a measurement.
{"property": "migration barrier of a dopant or an impurity", "host": "Si2N2O", "host_structure": "orthorhombic", "guest": "As", "defect": "interstitial As", "charge": -1, "unpaired_electrons": 0, "choice_of_charge": "A rough first look in r²SCAN tried the charges +5, +3, +1 and −1, and set aside +5, for which it had no lowest form that held its carriers. This one was taken as the lowest of the rest over part of the gap. It needn't be the stable one at a given Fermi level.", "definition": "The highest point of the lowest path that was found on which the guest can travel without end in at least one direction, counted from the defect's lowest form (a form is a relaxed local minimum), at a fixed charge and spin. As for diffusion in equilibrium, the path needn't pass through that form, though a guest that starts there has to get out of it first. The guest may take a host atom's site while that atom stays beside it (within 3.3 Å for the lowest form, unless the path has a lower one, and about 4.7 Å on the way, or 0.3 Å more in the larger cell). It leaves out the energy to form the defect, and any trapping at others.", "method": "Plane-wave PAW DFT in our DFT code, on the host's r²SCAN lattice, with the supercell fixed and all atoms free. Forms were relaxed from many starts and joined by climbing-image elastic bands, in r²SCAN at 420 eV, in 80 sites with one mean-value k-point. The search then went on from its low forms and hops in 240 sites with the Γ point. In all it took 173 relaxations and 168 bands in r²SCAN. r²SCAN's barrier is from single points on the deciding structures, at 520 eV with one mean-value k-point. HSE06's adds to each of those the change from r²SCAN to HSE06 in the 80-site cell, where both relaxed the forms and the bands. HSE06 had no search of its own. The barrier has no spin polarisation. Single points at 420 eV, with the searches' k-points, then tested the lowest form and the highest saddle against r²SCAN's triplet and, if that lay under 2.5 eV above, against a start with opposite spins. Warnings about magnetism can come from those. A charged cell has a uniform background, and no correction, which would nearly cancel in a barrier. There is no zero-point, thermal, spin–orbit or added dispersion term.", "known_errors": "Against measured barriers of interstitials, r²SCAN missed 13 in covalent semiconductors, mostly silicon, by 0.11 eV on average (at worst 0.75 too low); 5 of H, Li and He in TiO₂, SnO₂ and In₂O₃ by 0.42 eV on average (at worst 1.15 too low); and 10 loosely measured ones, most in nitrides, by 0.43 eV on average (at worst 1.15 too low). HSE06 did about as well. None was of a halogen or in HfO₂, ZrO₂ or Al₂O₃, and a measured barrier can include trapping or be along a harder direction. The search can miss a lower form or path. A second one, with other random starts and twice the effort, moved 3 of 97 barriers by over 0.1 eV. VASP, on the same structures, came within 0.02 eV of 18 r²SCAN barriers of closed-shell defects in hosts with a gap, on average, and 0.11 at worst.", "migration_barrier_eV": {"r2SCAN": 0.81, "HSE06": 0.77}, "r2SCAN_barrier_is_for_travel": "along [0 0 1]", "directions": {"about": "These are r²SCAN's as relaxed, and those by extent count from form A. Directions and planes are in the conventional cell, and stand for their equivalents, which together may span more dimensions than one path does. All but the lowest had a lighter search, and so are upper bounds.", "r2SCAN_barriers_by_extent_of_travel_eV": {"along [0 0 1]": 0.81, "within the (1 0 0) plane": 3.1, "in all three dimensions": 3.53}}, "path": {"about": "Structures and energies here are r²SCAN's as relaxed, before the final single points, and energies count from form A. A letter stands for all of a form's copies by symmetry, and a hop may be taken either way. Up to five of the lowest forms are listed, with those on the path. Other atoms than those named may lie well off their sites.", "forms": {"A": {"r2SCAN_energy_eV": 0.0, "is": "As between the sites, with a displaced O atom 1.8 Å from it. Nearest to the guest are 1 O at 1.79 Å."}, "B": {"r2SCAN_energy_eV": 0.15, "is": "As between the sites. Nearest to the guest are 1 O at 2.15 Å, 2 Si at 2.36 Å and 1 O at 2.48 Å."}, "C": {"r2SCAN_energy_eV": 0.29, "is": "As 0.9 Å from a site of O, with a displaced O atom 1.9 Å from it. Nearest to the guest are 1 O at 1.85 Å and 2 Si at 2.27 Å."}, "D": {"r2SCAN_energy_eV": 0.3, "is": "As between the sites. Nearest to the guest are 1 N at 2.16 Å, 3 Si at 2.38 to 2.66 Å and 1 O at 2.47 Å."}, "E": {"r2SCAN_energy_eV": 0.32, "is": "As between the sites, with a displaced O atom 1.9 Å from it. Nearest to the guest are 1 O at 1.92 Å and 2 Si at 2.25 Å."}, "F": {"r2SCAN_energy_eV": 0.33, "is": "As between the sites, with a displaced O atom 1.9 Å from it. Nearest to the guest are 1 O at 1.90 Å and 2 Si at 2.27 to 2.34 Å."}, "G": {"r2SCAN_energy_eV": 0.45, "is": "As between the sites. Nearest to the guest are 1 O at 2.14 Å, 1 Si at 2.27 Å and 1 N at 2.60 Å."}}, "hops": [{"hop": 1, "between": ["E", "A"], "largest_moves": "O by 1.6 Å", "r2SCAN_energies_along_it_eV": [0.32, 0.37, 0.43, 0.35, 0.31, 0.16, 0.0]}, {"hop": 2, "between": ["B", "E"], "largest_moves": "O by 0.8 Å and As by 0.5 Å", "r2SCAN_energies_along_it_eV": [0.15, 0.26, 0.37, 0.34, 0.32]}, {"hop": 3, "between": ["B", "G"], "largest_moves": "As by 0.8 Å", "r2SCAN_energies_along_it_eV": [0.15, 0.36, 0.57, 0.5, 0.45]}, {"hop": 4, "between": ["F", "G"], "largest_moves": "O by 1.7 Å and As by 1.2 Å", "r2SCAN_energies_along_it_eV": [0.33, 0.54, 0.65, 0.81, 0.45, 0.45], "is_the_highest": true}, {"hop": 5, "between": ["F", "D"], "largest_moves": "As by 0.9 Å and O by 0.9 Å", "r2SCAN_energies_along_it_eV": [0.33, 0.38, 0.46, 0.35, 0.3]}, {"hop": 6, "between": ["G", "D"], "largest_moves": "As by 1.4 Å", "r2SCAN_energies_along_it_eV": [0.45, 0.64, 0.73, 0.45, 0.3]}], "a_sequence_of_hops_that_repeats": [1, 2, 3, 4, 5, 6, 3, 2, 1], "at_the_highest_saddle": "Nearest to the guest are 1 O at 1.90 Å and 1 Si at 2.19 Å."}, "r2SCAN_as_relaxed_by_sites_in_the_supercell_eV": {"80": 0.8, "240": 0.81, "80, for the larger cell's form and saddle": 0.8}, "structures": {"about": "The cells are the host's r²SCAN ones. The atoms are those within 4.5 Å of the guest, in Å from it, as r²SCAN relaxed them. The saddle needn't lie beside the lowest form.", "space_group": "Cmc2_1 (36)", "conventional_cell_ang": [[8.884, 0.0, 0.0], [0.0, 5.501, 0.0], [0.0, 0.0, 4.856]], "supercell_ang": [[8.884, 11.003, 0.0], [8.884, -11.003, 0.0], [8.884, 0.0, -14.568]], "lowest_form": ["As 0.00 0.00 0.00", "O -0.35 -0.55 -1.67", "Si -1.77 1.39 0.15", "Si 1.85 1.34 0.06", "N -2.84 0.25 -0.60", "N 2.93 0.18 -0.65", "N -1.83 -2.48 -0.59", "N 2.10 1.55 1.77", "O 0.09 -2.10 2.36", "N -2.02 1.63 1.84", "Si -2.89 -1.33 0.14", "Si -1.22 -2.05 -2.19", "N -2.48 -1.17 1.83", "Si 3.06 -1.37 0.10", "N 2.07 -2.56 -0.68", "N 2.64 -1.21 1.77", "N -1.89 2.94 -0.62", "N 2.09 2.90 -0.64", "Si -2.88 0.35 -2.33", "O 0.22 -2.48 -2.87", "Si -1.50 -2.40 2.55", "Si 1.75 -2.47 -2.38", "Si -2.86 0.34 2.60", "Si 1.67 -2.43 2.54", "Si 3.08 0.31 -2.36", "Si 2.99 0.30 2.54", "N -1.92 1.60 -3.05", "N 2.08 1.54 -3.06", "O 0.08 3.32 2.28", "N -2.43 -1.14 -3.06", "Si -1.48 3.06 -2.29", "Si 1.69 3.04 -2.31", "O 0.11 3.34 -2.51", "N 2.67 -1.20 -3.08", "Si -1.49 -4.01 0.10", "Si -1.51 3.09 2.56", "Si 1.66 3.05 2.52", "O 0.08 -4.36 -0.14", "Si 1.66 -4.07 0.09"], "highest_saddle": ["As 0.00 0.00 0.00", "O 0.60 1.40 1.14", "Si -1.61 1.30 0.71", "Si 2.15 1.62 0.91", "O 0.17 -2.18 -1.94", "N -2.92 0.27 0.05", "N 2.94 0.32 0.09", "N -1.85 -2.50 0.00", "Si -2.84 -1.29 0.79", "Si -1.43 -2.38 -1.66", "N 2.20 -2.47 0.04", "Si -2.84 0.39 -1.66", "Si 1.76 -2.34 -1.62", "N -1.82 1.60 2.43", "N -1.81 2.92 0.05", "Si 3.13 -1.23 0.82", "N -1.88 1.63 -2.41", "N -2.34 -1.12 -2.39", "Si 3.12 0.42 -1.63", "O 0.18 -2.01 3.02", "N -2.40 -1.15 2.47", "N 2.21 1.67 -2.38", "Si -1.39 3.07 -1.60", "N 2.68 -1.08 -2.37", "N 2.70 -1.05 2.49", "O 0.20 3.39 -1.81", "N 2.32 3.07 0.02", "Si 1.79 3.15 -1.60", "N 2.58 1.82 2.55", "Si -1.40 -2.34 3.21", "Si -2.70 0.38 3.23", "Si -1.37 -3.97 0.78", "O 0.21 -4.24 0.54", "Si 1.76 -2.30 3.23", "O 0.19 1.17 -4.23", "Si 1.79 -3.96 0.80"]}, "warnings_in_any_run_including_those_set_aside": {"cutoff_below_recommended": "The cutoff of 420 eV is below the recommended 500 eV.", "neb_end_point": "The last end point is at least 0.116 eV higher than another geometry on the same side of the energy maximum, so the barrier from this end point is underestimated.", "lost_moment": "An atom or the cell lost its initial magnetic moment."}, "run_times": ["a first look at one charge, with several r²SCAN relaxations side by side, in our DFT code (81 atoms): 166 s on 16 vCPUs (AMD EPYC).", "a stretch of the search, which is many r²SCAN relaxations and elastic bands, in our DFT code, 4 runs (81 to 241 atoms): 1,346 to 6,725 s each on 16 vCPUs (AMD EPYC).", "r²SCAN single point, in our DFT code, 2 runs (81 atoms): 12 to 15 s each on 16 vCPUs (AMD EPYC).", "r²SCAN single point, at the higher cutoff and on the finer mesh, in our DFT code, 6 runs (241 atoms): 40 to 51 s each on 16 vCPUs (AMD EPYC).", "relaxations in r²SCAN and then in HSE06, in our DFT code, 2 runs (81 atoms): 56 to 57 s each on 16 vCPUs (AMD EPYC).", "elastic bands in r²SCAN and then in HSE06, with their ends' relaxations, in our DFT code, 4 runs (81 atoms): 262 to 313 s each on 16 vCPUs (AMD EPYC).", "HSE06 single point, in our DFT code (81 atoms): 32 s on 16 vCPUs (AMD EPYC).", "r²SCAN single points that test a closed shell against spin-polarised states, in our DFT code (241 atoms): 173 s on 16 vCPUs (AMD EPYC).", "r²SCAN and HSE06 single points that test a closed shell against spin-polarised states, in our DFT code, 2 runs (81 atoms): 137 to 151 s each on 16 vCPUs (AMD EPYC)."]}